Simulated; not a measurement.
{"formula": "Ba6Bi2Te3O18", "space_group": "Immm", "property": "effective masses", "method": {"name": "r²SCAN without spin–orbit coupling or phonons, as the bare bands' conductivity masses, averaged over each edge's carriers at 300 K", "program": "The DFT code and BoltzTraP2 26.3.1", "known_error": "Without spin–orbit coupling, masses in compounds of Tl, Pb, Bi, Po or At can be far off, and in our tests on two lead chalcogenides were about four times the measured ones or more."}, "notes": ["A carrier's mass is the harmonic mean over directions.", "The distance to the next band is the least at one k-point, among the states within 0.1 eV of the edge.", "Spin–orbit coupling on its heavy atoms can change the masses markedly.", "The calculated cell is nearly 3 copies of a smaller one. That folds the bands, so the next band can be the same one, brought from another wavevector.", "The remaining notes are on the crystal's structure and ground state.", "With spin–orbit coupling a gap in r²SCAN is usually too narrow, so it needn't be nearer the real one than the gap without."], "structure": {"cell": {"a": 6.003, "b": 8.519, "c": 18.053}, "sites": [["Ba", "4g", 0, 0.2776, 0], ["Ba", "8l", 0, 0.2329, 0.3467], ["Bi", "4i", 0, 0, 0.1664], ["Te", "2b", 0, 0.5, 0.5], ["Te", "4j", 0.5, 0, 0.3314], ["O", "4h", 0, 0.278, 0.5], ["O", "8l", 0, 0.2699, 0.1685], ["O", "8m", 0.2699, 0, 0.0771], ["O", "8m", 0.2713, 0, 0.2555], ["O", "8m", 0.275, 0, 0.4058]], "relaxed_in": "r²SCAN", "starting_structure": "a calculated one from the Materials Project"}, "values": {"electron_mass_mₑ": 0.54, "electron_masses_by_direction_mₑ": {"along a": 0.38, "along b": 0.62, "along c": 0.77}, "electron_density_of_states_mass_mₑ": 0.86, "effective_density_of_conduction_states_at_300_K_per_cm3": 2e+19, "distance_to_the_next_conduction_band_eV": 0.24, "hole_mass_mₑ": 0.8, "hole_masses_by_direction_mₑ": {"along a": 0.7, "along b": 0.81, "along c": 0.92}, "hole_density_of_states_mass_mₑ": 1.2, "effective_density_of_valence_states_at_300_K_per_cm3": 3.4e+19, "distance_to_the_next_valence_band_eV": 0.43}, "ground_state": {"method": "r²SCAN", "program": "dft", "energy_above_hull_meV_per_atom": 0, "magnetic_order": "none"}, "notes_on_the_results": {"notes": ["The remaining notes are on the crystal's structure and ground state.", "Without spin–orbit coupling, a wide gap in r²SCAN of an oxide of Bi is typically within about 10% of the measured edge of absorption."]}, "run_times": {"this_property": ["r²SCAN single point with band energies, 5 runs (29 atoms, 24 k-points): from 12 s (bands at 30 k-points) to 58 s (bands at 198 k-points) on 16 vCPUs (AMD EPYC), summing to 3.9 min.", "r²SCAN single point with band energies (29 atoms, 24 k-points, bands at 2 k-points): 29 s on 4 vCPUs (AMD EPYC).", "BoltzTraP2, band interpolation and Boltzmann transport (29 atoms, 4 bands, 438 irreducible k-points): 3 s on 4 vCPUs (Intel Xeon).", "Together these used 64 vCPU-minutes."]}}